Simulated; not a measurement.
{"material": "amorphous SiO₂/largely crystalline HfO₂ with an oxide layer of Ce, at 3.6×10¹⁴ cations/cm²", "family": "thinner and thicker dipole layers between amorphous silica and largely crystalline hafnia", "design": {"dopant": "Ce", "codopant": null, "share": 50, "cations": 4}, "added_cations_1e14_per_cm2": {"Ce": 3.63}, "method": "Learned potentials made this structure. NEP89 quenched the two films, and PET-MAD relaxed them, and then, with every mass set to 25 u, melted the middle of the stack at 5000 K, held it at 3200 K for 4.5 ps, cooled it to 1400 K in 9 ps and then to 100 K, and relaxed it. r²SCAN at 500 eV (PAW, Γ point, dipole correction) then relaxed it for up to 12 steps, towards 0.12 eV/Å. Atoms tagged 0 stayed where the potentials put them, and those tagged 2 moved as one body. The undoped stacks' and crystalline oxides' values were calculated beforehand in the DFT code, with the same PAW files. A threshold shift is the vacuum step of a blank, which is the same stack with a layer of HfO₂, less this stack's. The blank's layer has as many cations as this one. What HSE06 adds to the blank is taken from a blank with eight. No cell was tested for whether bonds still join the silica to the hafnia.", "check_against_measurements": "At this dose the method failed its check. With La, Al and Y, mean shifts from the blank were 0.165 V off, where predicting no shift gives 0.166, though the three came out in the measured order. From the stack with no layer, which wasn't the check's zero, they were 0.05 V off. The measured values were interpolated or scaled from other doses, and the other elements and quantities are unchecked at this one. No measured shift was compared for Ce.", "limits": "There is no silicon channel, gate metal or fixed charge, and the layer was put at the interface by hand. The potentials have no explicit long-range electrostatics. PET-MAD's energies favour large dipoles more than r²SCAN's do, so it probably exaggerates differences between layers. The slab's free faces can set its gap. The melt's height is fixed by an assumed volume for each oxide, which the added thickness mostly repeats.", "note": "This is one small glass. Its step scatters from glass to glass by 0.6 to 1.2 V, depending on the layer, so only the mean of many is a prediction. A state's shares are as the DFT code divides it among the atoms, and another division would give other shares.", "zero_of_the_shifts": "The blank only adds HfO₂ to HfO₂, which should shift nothing, yet its vacuum step lies 0.21 ± 0.05 V from that of the stack with no layer, for an unknown cause. So the zero of these shifts is unsure by about that much, and those from the blank were mostly more negative than the measured ones.", "threshold_shift_of_all_cells_V": {"mean": -0.343, "standard_error": 0.061, "cells": 125, "mean_from_the_stack_with_no_layer": -0.133}, "r2SCAN": {"vacuum_step_hafnia_less_silica_eV": -1.043, "slab_gap_eV": 0.348, "highest_filled_state_shares": {"O": 0.89, "Si": 0.07, "Hf": 0.0, "Ce": 0.03}, "lowest_empty_state_shares": {"O": 0.05, "Si": 0.0, "Hf": 0.0, "Ce": 0.94}, "threshold_shift_V": -0.528, "largest_force_left_eV_per_angstrom": 0.071, "dopants": {"Ce": {"effective_coordination_number": 4.47, "oxygen_bond_angstrom": 2.171, "share_of_its_oxygens_on_Si": 0.37, "share_of_its_oxygens_on_Hf": 0.74}}, "Si_O_Si_bridges": 40, "oxygens_on_one_Si": 16, "O_O_bonds": 0}, "structure_from_the_learned_potentials": {"cell_angstrom": [10.5, 10.5, 28.0], "elements": "O O O O O Si Si O O O O O O O Si O O Si O O O Si Si Si Si O O Si O O O Si O Si O O O O O O O Si O O O Si O Si O O Si Si O O Si O Si O O Si Si O O O Si O Si O O Si O Si Hf Hf Hf Hf Hf O O O O Hf O O Hf O Hf Hf Hf O O O O Hf O Hf O O O O O O O O O O O O O O O Hf Hf O Hf O Hf O O O Hf O Hf O O O O Hf O Hf O Hf Hf Hf O O O O O O O O O Hf O O O Ce O O O Ce Ce O O Ce", "tags": "111011110011111000011110100010110000011011011000010000010010110001100001212121212122212122111222111222212211211212212212111122111111212212212211111111111111", "positions_angstrom": [[1.482, 1.733, 11.757], [5.061, 4.959, 14.118], [2.098, 4.669, 10.075], [6.349, 4.383, 5.766], [6.72, 6.753, 9.644], [1.019, 0.389, 11.194], [7.832, 1.633, 14.05], [2.973, 6.976, 10.892], [3.03, 7.819, 6.118], [0.044, 4.913, 8.496], [0.028, 0.354, 9.853], [7.493, 0.806, 10.432], [5.635, 7.084, 11.997], [6.407, 6.752, 18.161], [3.031, 8.478, 14.451], [4.617, 9.996, 6.286], [5.6, 1.878, 5.772], [1.66, 4.864, 8.552], [2.139, 3.711, 7.52], [7.9, 3.126, 14.859], [8.125, 6.235, 12.005], [5.084, 3.288, 11.164], [2.565, 9.837, 8.93], [7.954, 4.515, 6.03], [3.153, 5.38, 11.093], [3.749, 8.804, 8.467], [10.024, 2.492, 7.452], [2.183, 3.877, 5.899], [6.703, 3.29, 11.129], [4.959, 3.397, 7.845], [4.582, 8.824, 13.813], [7.99, 2.267, 10.954], [3.728, 3.622, 5.469], [8.817, 10.15, 6.166], [9.662, 0.844, 5.434], [1.021, 2.878, 5.304], [1.15, 9.013, 8.464], [0.263, 9.721, 12.134], [2.821, 5.0, 12.638], [2.187, 6.271, 7.957], [2.342, 8.344, 12.972], [3.779, 4.071, 13.609], [5.723, 0.973, 8.244], [6.885, 9.209, 8.901], [2.358, 9.835, 10.578], [6.803, 7.678, 8.317], [1.872, 5.429, 5.491], [10.202, 9.527, 8.948], [5.679, 7.827, 7.148], [2.768, 7.122, 15.227], [5.149, 3.364, 6.217], [10.038, 2.383, 5.824], [9.385, 9.998, 7.667], [8.171, 4.303, 7.645], [5.798, 0.552, 6.662], [4.434, 2.215, 10.175], [9.48, 3.697, 8.393], [8.848, 3.365, 5.284], [8.424, 2.043, 12.526], [4.233, 8.568, 6.953], [7.071, 7.174, 11.213], [8.977, 3.026, 9.854], [7.244, 10.468, 6.283], [8.555, 5.945, 5.513], [9.135, 7.288, 6.233], [3.092, 0.868, 8.435], [4.434, 1.9, 8.626], [8.223, 7.359, 7.592], [0.26, 7.228, 6.41], [1.817, 6.752, 6.446], [8.934, 8.699, 5.431], [6.78, 9.852, 10.392], [1.056, 1.443, 22.28], [5.156, 5.01, 18.59], [3.65, 3.194, 21.195], [0.047, 8.509, 18.581], [8.898, 6.694, 21.172], [4.072, 3.228, 18.979], [2.534, 4.942, 20.9], [4.509, 2.971, 12.629], [7.779, 4.944, 20.887], [2.623, 6.767, 17.232], [5.021, 3.198, 22.669], [7.463, 10.188, 22.705], [6.315, 1.442, 22.291], [6.626, 9.964, 18.491], [3.651, 6.695, 21.192], [8.244, 3.116, 17.041], [8.896, 10.193, 21.171], [2.207, 3.191, 22.716], [7.519, 6.271, 15.274], [6.558, 9.397, 15.958], [1.656, 1.358, 17.066], [6.315, 4.943, 22.289], [10.265, 3.193, 22.647], [1.06, 4.941, 22.282], [2.942, 9.904, 15.231], [6.97, 1.493, 16.893], [1.203, 3.261, 18.735], [5.06, 1.45, 20.71], [5.061, 8.444, 20.708], [7.464, 6.694, 22.703], [2.206, 6.694, 22.709], [3.985, 10.189, 19.06], [7.78, 8.443, 20.884], [10.307, 1.447, 20.69], [9.498, 1.535, 17.021], [4.0, 5.138, 17.018], [10.308, 8.447, 20.692], [9.167, 4.978, 17.031], [3.005, 3.371, 14.807], [6.317, 8.441, 22.287], [8.124, 6.72, 17.141], [7.463, 3.195, 22.705], [1.059, 8.444, 22.28], [1.421, 8.509, 17.071], [3.648, 10.197, 21.192], [5.019, 10.197, 22.664], [3.935, 6.723, 19.088], [2.205, 10.194, 22.713], [2.675, 10.112, 17.357], [9.148, 3.176, 19.002], [5.174, 10.418, 15.108], [9.141, 6.708, 19.007], [10.266, 6.695, 22.646], [5.02, 6.695, 22.668], [6.258, 1.132, 13.989], [5.302, 8.472, 18.626], [4.041, 8.453, 17.144], [4.152, 8.418, 11.819], [5.24, 9.805, 10.917], [0.103, 4.98, 18.565], [8.897, 3.194, 21.172], [0.201, 1.439, 18.614], [2.532, 1.446, 20.897], [10.308, 4.942, 20.694], [6.601, 3.758, 18.033], [2.535, 8.447, 20.899], [5.058, 4.948, 20.709], [1.269, 10.179, 18.92], [10.264, 10.199, 22.646], [7.779, 1.443, 20.894], [1.393, 5.087, 16.909], [8.187, 10.324, 16.795], [7.559, 8.74, 11.319], [9.836, 8.251, 9.908], [4.325, 0.974, 16.711], [5.564, 1.434, 18.493], [4.622, 4.787, 10.735], [9.128, 8.435, 16.971], [1.18, 6.716, 18.81], [7.071, 5.127, 13.702], [0.502, 7.815, 11.614], [9.236, 10.229, 18.921], [8.602, 0.484, 14.87], [2.64, 3.283, 16.898]]}, "structure_after_r2SCAN": {"cell_angstrom": [10.5, 10.5, 28.0], "elements": "O O O O O Si Si O O O O O O O Si O O Si O O O Si Si Si Si O O Si O O O Si O Si O O O O O O O Si O O O Si O Si O O Si Si O O Si O Si O O Si Si O O O Si O Si O O Si O Si Hf Hf Hf Hf Hf O O O O Hf O O Hf O Hf Hf Hf O O O O Hf O Hf O O O O O O O O O O O O O O O Hf Hf O Hf O Hf O O O Hf O Hf O O O O Hf O Hf O Hf Hf Hf O O O O O O O O O Hf O O O Ce O O O Ce Ce O O Ce", "tags": "111011110011111000011110100010110000011011011000010000010010110001100001212121212122212122111222111222212211211212212212111122111111212212212211111111111111", "positions_angstrom": [[1.506, 1.837, 11.661], [4.994, 5.184, 14.118], [2.08, 4.744, 10.085], [6.349, 4.383, 5.766], [6.706, 6.79, 9.66], [1.029, 0.493, 11.112], [7.91, 1.961, 14.013], [2.898, 7.13, 10.886], [3.03, 7.819, 6.118], [0.044, 4.913, 8.496], [0.047, 0.397, 9.785], [7.509, 0.884, 10.411], [5.565, 7.238, 11.963], [6.54, 7.266, 18.073], [3.079, 8.882, 14.393], [4.617, 9.996, 6.286], [5.6, 1.878, 5.772], [1.66, 4.864, 8.552], [2.139, 3.711, 7.52], [7.994, 3.488, 14.761], [8.058, 6.361, 12.024], [5.061, 3.433, 11.09], [2.562, 9.855, 8.894], [7.954, 4.515, 6.03], [3.13, 5.528, 11.045], [3.749, 8.804, 8.467], [10.024, 2.492, 7.452], [2.183, 3.877, 5.899], [6.669, 3.373, 10.994], [4.959, 3.397, 7.845], [4.613, 9.166, 13.707], [7.968, 2.368, 10.912], [3.728, 3.622, 5.469], [8.817, 10.15, 6.166], [9.662, 0.844, 5.434], [1.021, 2.878, 5.304], [1.15, 9.013, 8.464], [0.248, 9.879, 12.094], [2.798, 5.179, 12.593], [2.187, 6.271, 7.957], [2.347, 8.655, 12.934], [3.763, 4.264, 13.562], [5.723, 0.973, 8.244], [6.906, 9.228, 8.87], [2.351, 9.91, 10.545], [6.803, 7.678, 8.317], [1.872, 5.429, 5.491], [10.202, 9.527, 8.948], [5.679, 7.827, 7.148], [2.846, 7.529, 15.17], [5.149, 3.364, 6.217], [10.038, 2.383, 5.824], [9.385, 9.998, 7.667], [8.171, 4.303, 7.645], [5.798, 0.552, 6.662], [4.386, 2.314, 10.159], [9.48, 3.697, 8.393], [8.848, 3.365, 5.284], [8.451, 2.259, 12.464], [4.233, 8.568, 6.953], [7.019, 7.287, 11.209], [8.998, 3.076, 9.845], [7.244, 10.468, 6.283], [8.555, 5.945, 5.513], [9.135, 7.288, 6.233], [3.097, 0.882, 8.411], [4.435, 1.917, 8.626], [8.223, 7.359, 7.592], [0.26, 7.228, 6.41], [1.817, 6.752, 6.446], [8.934, 8.699, 5.431], [6.78, 9.943, 10.326], [1.208, 1.961, 22.179], [5.308, 5.534, 18.495], [3.803, 3.711, 21.094], [0.173, 8.986, 18.484], [9.051, 7.211, 21.071], [4.223, 3.739, 18.87], [2.686, 5.46, 20.799], [4.531, 3.192, 12.587], [7.931, 5.462, 20.786], [2.753, 7.253, 17.187], [5.174, 3.715, 22.568], [7.616, 10.705, 22.604], [6.468, 1.959, 22.19], [6.761, 10.481, 18.447], [3.804, 7.213, 21.092], [8.396, 3.602, 16.963], [9.049, 10.711, 21.07], [2.36, 3.708, 22.615], [7.543, 6.631, 15.217], [6.659, 9.808, 15.951], [1.811, 1.85, 17.012], [6.468, 5.461, 22.188], [10.418, 3.71, 22.546], [1.212, 5.458, 22.181], [3.001, 10.329, 15.116], [7.128, 1.991, 16.858], [1.324, 3.767, 18.649], [5.213, 1.967, 20.609], [5.213, 8.961, 20.607], [7.617, 7.211, 22.602], [2.359, 7.211, 22.608], [4.111, 10.684, 18.952], [7.932, 8.96, 20.783], [10.46, 1.964, 20.589], [9.647, 2.018, 16.921], [4.13, 5.641, 16.937], [10.461, 8.965, 20.591], [9.309, 5.472, 16.905], [2.965, 3.572, 14.738], [6.47, 8.958, 22.186], [8.236, 7.194, 17.036], [7.616, 3.712, 22.604], [1.212, 8.962, 22.179], [1.539, 8.985, 16.985], [3.801, 10.714, 21.091], [5.172, 10.714, 22.563], [4.076, 7.253, 18.983], [2.358, 10.711, 22.612], [2.784, 10.595, 17.264], [9.274, 3.684, 18.891], [5.26, 10.75, 15.047], [9.269, 7.195, 18.893], [10.419, 7.212, 22.545], [5.172, 7.212, 22.567], [6.33, 1.493, 13.961], [5.433, 8.985, 18.516], [4.172, 8.95, 17.018], [4.135, 8.617, 11.763], [5.225, 9.943, 10.807], [0.223, 5.491, 18.47], [9.049, 3.712, 21.071], [0.343, 1.926, 18.518], [2.685, 1.963, 20.796], [10.46, 5.459, 20.593], [6.732, 4.314, 17.872], [2.687, 8.964, 20.798], [5.211, 5.466, 20.608], [1.395, 10.657, 18.832], [10.416, 10.717, 22.545], [7.932, 1.96, 20.793], [1.516, 5.596, 16.838], [8.296, 10.789, 16.796], [7.52, 8.843, 11.298], [9.85, 8.313, 9.982], [4.474, 1.376, 16.594], [5.657, 1.934, 18.393], [4.591, 4.934, 10.655], [9.244, 8.896, 16.873], [1.318, 7.218, 18.755], [7.013, 5.379, 13.748], [0.558, 7.97, 11.69], [9.368, 10.728, 18.811], [8.696, 0.843, 14.838], [2.762, 3.796, 16.855]]}, "run_times": ["melt and quench of 2 cells with the learned potential PET-MAD, 64 runs (156 atoms): 2,606 to 5,207 s each on 4 vCPUs (AMD EPYC, Intel Xeon).", "r²SCAN relaxation, 128 runs (156 atoms): 310 to 4,120 s each on 16 vCPUs (AMD EPYC, Intel Xeon).", "HSE06 single point, 4 runs (156 atoms): 414 to 1,351 s each on 16 vCPUs (AMD EPYC)."]}